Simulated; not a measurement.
{"formula": "C6H6BBrO2", "space_group": "P-1", "property": "relaxed structure and formation energy", "method": {"name": "r²SCAN+rVV10", "program": "dft", "known_error": "On molecular and organic crystals with hydrogen in our tests, none with a Hubbard U, it put 14 formation energies 0.1 eV per atom below their measured enthalpies, and made volumes 5% too small, on average. Its competing phases and elements may have used any of our builds. Put on one zero, their energies agreed within 0.13 meV per atom in nine of ten, but about one magnetic run in fifty ended in another state."}, "notes": ["The hull is built from a list of measured and predicted phases of these elements, in the same method. Most of those were relaxed by a learned potential and then loosely by DFT, which in a few left the potential's cell as it was.", "The formation energy leaves out zero-point energy, which matters with so much hydrogen.", "The cohesive energy is relative to free atoms, and not to free molecules.", "An organic compound can lie far above the hull and still keep, since its bonds change only over high barriers.", "The groups are judged by their atoms' distances, and leave out bonds to metals.", "A label such as C1 counts that element's sites, in the structure's order.", "In a crystal of molecules, the gap in r²SCAN+rVV10 was typically 35 to 45% narrower than by G₀W₀ in our tests."], "values": {"formation_energy_eV_per_atom": -0.447, "energy_above_hull_meV_per_atom": 182, "cohesive_energy_eV_per_atom": 5.06, "band_gap_eV": 3.82, "gap_is_direct": false, "least_direct_gap_eV": 3.84, "density_g_per_cm3": 1.91, "volume_Å3_per_atom": 10.89, "magnetic_order": "none", "covalent_groups_of_non_metals_per_formula_unit": {"C6H6BBrO2": 1}, "dimensions_of_bonding": 0, "is_polar": false, "nearest_neighbours_Å": {"H–O": 0.98, "C–H": 1.08, "B–O": 1.37, "C–C": 1.39, "C–Br": 1.9}, "neighbours": {"C1": "2 C at 1.40 Å (118° apart) and 1 B at 1.56 Å", "C2": "2 C at 1.39 Å (122° apart) and 1 Br at 1.90 Å", "C3, C4, C5 and C6": "1 H at 1.08 to 1.09 Å and 2 C at 1.39 to 1.40 Å (C–C–C 118 to 122°)", "H1": "1 O at 0.99 Å, facing 1 O at 1.72 Å (O–H···O 175°)", "H2, H4, H5 and H6": "1 C at 1.08 to 1.09 Å", "H3": "1 O at 0.98 Å, facing 1 O at 1.82 Å (O–H···O 154°)", "B": "2 O at 1.37 and 1.38 Å (118° apart) and 1 C at 1.56 Å", "O1 and O2": "1 H at 0.98 to 0.99 Å and 1 B at 1.37 to 1.38 Å", "Br": "1 C at 1.90 Å"}, "lowest_mixture_of_other_formulas": [{"formula": "CH4", "space_group": "I-43m", "share_of_atoms": 0.312, "formation_energy_eV_per_atom": -0.258, "structure_is_from": "the Materials Project"}, {"formula": "C", "share_of_atoms": 0.312}, {"formula": "B2O3", "space_group": "Cmc2_1", "share_of_atoms": 0.156, "formation_energy_eV_per_atom": -2.582, "structure_is_from": "the Materials Project"}, {"formula": "(H3O)Br", "space_group": "R3m", "share_of_atoms": 0.156, "formation_energy_eV_per_atom": -0.827, "structure_is_from": "the Materials Project"}, {"formula": "HBr", "space_group": "Cmc2_1", "share_of_atoms": 0.062, "formation_energy_eV_per_atom": -0.264, "structure_is_from": "the Materials Project"}], "energy_above_that_mixture_meV_per_atom": 182}, "measured": ["Measured at 133 K: a = 5.010 Å, b = 7.241 Å, c = 10.989 Å, α = 103.30°, β = 97.06° and γ = 100.52° (Shimpi et al., Crystal Growth & Design, 2007; COD 4504168). The relaxed volume is 7.2% smaller. In the measured cell, the relaxed fractional coordinates put every atom but H within 0.10 Å of its measured place, and every H within 0.37 Å. A measured place of H is often rough, above all where it was found with X-rays, which hardly see H and put it too near the atom that it is bonded to.", "Measured: volume 11.61 Å³/atom (108 K, diffraction)."], "structure": {"cell": {"a": 4.954, "b": 7.109, "c": 10.614, "alpha": 106.31, "beta": 96.27, "gamma": 99.84}, "sites": [["C", "2i", 0.0216, 0.1464, 0.1857], ["C", "2i", 0.0499, 0.8608, 0.3178], ["C", "2i", 0.1911, 0.1576, 0.7686], ["C", "2i", 0.2024, 0.0138, 0.8336], ["C", "2i", 0.26, 0.1593, 0.2744], ["C", "2i", 0.276, 0.0181, 0.3408], ["H", "2i", 0.2339, 0.5741, 0.9909], ["H", "2i", 0.3671, 0.2799, 0.784], ["H", "2i", 0.4108, 0.3701, 0.1], ["H", "2i", 0.391, 0.0282, 0.9011], ["H", "2i", 0.463, 0.0306, 0.4081], ["H", "2i", 0.438, 0.2825, 0.2939], ["B", "2i", 0.005, 0.3047, 0.1109], ["O", "2i", 0.2383, 0.4169, 0.0875], ["O", "2i", 0.2475, 0.6655, 0.9359], ["Br", "2i", 0.0732, 0.6639, 0.4063]], "relaxed_in": "r²SCAN+rVV10", "before_relaxation": {"source": "a measured one from the Crystallography Open Database", "space_group": "P-1", "cell": {"a": 5.01, "b": 7.241, "c": 10.989, "alpha": 103.3, "beta": 97.06, "gamma": 100.52}, "sites": [["C", "2i", 0.0136, 0.1482, 0.1874], ["C", "2i", 0.0377, 0.8626, 0.3174], ["C", "2i", 0.1936, 0.1546, 0.7679], ["C", "2i", 0.2043, 0.011, 0.832], ["C", "2i", 0.2437, 0.1579, 0.2754], ["C", "2i", 0.2566, 0.0178, 0.3402], ["H", "2i", 0.234, 0.6, 0.968], ["H", "2i", 0.335, 0.254, 0.775], ["H", "2i", 0.346, 0.381, 0.103], ["H", "2i", 0.362, 0.04, 0.903], ["H", "2i", 0.392, 0.039, 0.405], ["H", "2i", 0.405, 0.261, 0.285], ["B", "2i", 0.0004, 0.3032, 0.1122], ["O", "2i", 0.2299, 0.411, 0.0854], ["O", "2i", 0.2474, 0.6654, 0.9335], ["Br", "2i", 0.0589, 0.6662, 0.404]]}}, "notes_on_the_results": {"notes": ["DFT reaches this structure both by itself and after a learned potential has taken the relaxation's first steps. No distortion of lower symmetry was looked for, except any that an order of spins or orbitals brings, so the crystal may be unstable against one.", "Its volume ends 7% smaller than in the measured structure from which it began. The calculation leaves out thermal and zero-point expansion.", "The strongest bonds, judged by their lengths, form separate C₆H₆BO₂Br groups, and the shortest contact between those is H–O at 1.72 Å. Between atoms other than H it is O–O at 2.70 Å.", "The formation energy is relative to graphite, H₂ molecules, α-rhombohedral B, O₂ molecules and solid Br₂.", "Another structure of this formula, a measured one (COD 7150867) in space group P-1 too, made of separate C₆H₆BO₂Br molecules whose atoms are bonded differently, lies 4 meV per atom above the crystal, which counts as a tie, and has nearly the same volume.", "No moments survive from a start with parallel spins.", "The band gap is indirect, from the zone-boundary point k = (0, 0, 0.5) to the zone-boundary point k = (0.5, 0, −0.5). The least direct gap lies at the zone-boundary point k = (0.5, 0, −0.5). Here k is in the reciprocal axes of the conventional cell."]}, "run_times": {"relaxation_and_ground_state": ["The learned potential PET-MAD, first guess at the structure, which DFT may not use (32 atoms): 20 s on 4 vCPUs (AMD EPYC).", "r²SCAN+rVV10 single point, 2 runs (32 atoms, 30 k-points, spin-polarised): 10 to 14 s each on 16 vCPUs (Intel Xeon).", "r²SCAN+rVV10 relaxation, 5 runs (32 atoms): from 11 s (30 k-points, 2 steps) to 25 s (30 k-points, 11 steps) on 16 vCPUs (Intel Xeon), summing to 77 s.", "r²SCAN+rVV10 single point with band energies, 2 runs (32 atoms, 30 k-points): 12 s (bands at 45 k-points) and 30 s (bands at 115 k-points) on 16 vCPUs (Intel Xeon).", "Together these used 39 vCPU-minutes."]}}